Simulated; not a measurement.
{"material": "amorphous SiO₂/largely crystalline HfO₂ with an oxide layer of Sr", "family": "dipole layers between amorphous silica and largely crystalline hafnia", "design": {"dopant": "Sr", "codopant": null, "share": 50}, "added_cations_1e14_per_cm2": {"Sr": 7.26}, "method": "Learned potentials made this structure. NEP89 quenched the two films, and PET-MAD relaxed them, and then, with every mass set to 25 u, melted the middle of the stack at 5000 K, held it at 3200 K for 4.5 ps, cooled it to 1400 K in 9 ps and then to 100 K, and relaxed it. r²SCAN at 500 eV (PAW, Γ point, dipole correction) then relaxed it for up to 12 steps, towards 0.12 eV/Å. Atoms tagged 0 stayed where the potentials put them, and those tagged 2 moved as one body. The undoped stacks' and crystalline oxides' values were calculated beforehand in the DFT code, with the same PAW files. A threshold shift is the vacuum step of a blank, which is the same stack with a layer of HfO₂, less this stack's.", "check_against_measurements": "This method missed its check: for six elements, differences between mean shifts were 0.32 V off, where 0.25 was allowed and predicting no change gives 0.44. That supports a large change's direction, and not its size. The other quantities are unchecked. Measured with Sr alone, in other stacks: the most negative of five caps of unknown dose (Kirsch et al., Applied Physics Letters, 2008), whose shifts were 0.25 to 0.6 V in size (Sivasubramani et al., VLSI Symposium 2007).", "limits": "There is no silicon channel, gate metal or fixed charge, and the layer was put at the interface by hand. The potentials have no explicit long-range electrostatics. PET-MAD's energies favour large dipoles more than r²SCAN's do, so it probably exaggerates differences between layers. The slab's free faces can set its gap. The melt's height is fixed by an assumed volume for each oxide, which the added thickness mostly repeats.", "note": "This is one small glass. Its step scatters from glass to glass by 0.6 to 1.2 V, depending on the layer, so only the mean of many is a prediction. A state's shares are as the DFT code divides it among the atoms, and another division would give other shares.", "zero_of_the_shifts": "The blank only adds HfO₂ to HfO₂, which should shift nothing, yet its vacuum step lies 0.26 ± 0.05 V from that of the stack with no layer, for an unknown cause. So the zero of these shifts is unsure by about that much, and those from the blank were mostly more negative than the measured ones.", "threshold_shift_of_all_cells_V": {"mean": -1.185, "standard_error": 0.085, "cells": 127, "mean_from_the_stack_with_no_layer": -0.909}, "r2SCAN": {"vacuum_step_hafnia_less_silica_eV": 0.141, "slab_gap_eV": 3.68, "highest_filled_state_shares": {"O": 0.94, "Si": 0.0, "Hf": 0.04, "Sr": 0.02}, "lowest_empty_state_shares": {"O": 0.63, "Si": 0.2, "Hf": 0.01, "Sr": 0.17}, "threshold_shift_V": -1.786, "largest_force_left_eV_per_angstrom": 0.117, "dopants": {"Sr": {"effective_coordination_number": 4.96, "oxygen_bond_angstrom": 2.523, "share_of_its_oxygens_on_Si": 0.62, "share_of_its_oxygens_on_Hf": 0.52}}, "Si_O_Si_bridges": 41, "oxygens_on_one_Si": 14, "O_O_bonds": 0}, "structure_from_the_learned_potentials": {"cell_angstrom": [10.5, 10.5, 29.0], "elements": "O Si Si O O Si Si O O Si O O Si O O O O O Si O O O O O O O O O Si O O Si O O O Si Si O O O Si O O O Si O O Si O O Si Si Si O Si O O O O Si O O Si Si Si O Si Si O O O O O O Hf O Hf Hf O O O O Hf Hf O Hf O O O O O O Hf Hf O O Hf Hf O O Hf O O Hf Hf O O O O Hf Hf O O Hf O O Hf O O O O O Hf O O Hf O Hf O Hf O O O O Hf O O O Hf O O O O Hf Sr Sr O O Sr O Sr Sr O Sr O O O Sr Sr O", "tags": "0111010000010110100011110101010100000000111101111010001110010101110110011122112221212211122212112211221222211112112111221212121112222212112211211111111111111111", "positions_angstrom": [[0.079, 10.281, 7.617], [8.862, 1.941, 15.492], [10.427, 6.888, 11.597], [0.794, 3.772, 9.794], [1.404, 2.57, 7.413], [5.96, 3.542, 8.695], [5.028, 10.358, 6.981], [2.867, 2.865, 5.303], [10.083, 4.404, 7.637], [9.795, 4.608, 6.025], [2.537, 8.238, 8.385], [8.14, 0.618, 16.302], [1.362, 2.436, 5.792], [5.431, 5.823, 11.689], [4.658, 0.242, 10.944], [9.0, 10.304, 5.458], [0.651, 7.129, 12.99], [5.268, 10.115, 8.56], [1.043, 3.939, 8.213], [8.203, 4.44, 5.674], [8.715, 9.061, 8.962], [6.224, 4.965, 9.238], [1.576, 1.11, 11.045], [0.834, 9.324, 9.954], [4.459, 1.349, 6.678], [10.287, 10.116, 12.397], [0.972, 0.906, 5.401], [4.806, 7.997, 10.209], [0.024, 10.211, 5.979], [1.288, 3.518, 12.234], [4.045, 9.175, 6.448], [4.929, 1.866, 11.04], [6.815, 3.069, 7.457], [0.403, 8.743, 5.458], [2.076, 5.134, 7.818], [9.358, 0.05, 8.669], [3.682, 5.298, 8.04], [0.218, 3.483, 5.265], [10.279, 6.094, 5.575], [7.656, 1.917, 5.338], [5.562, 6.383, 10.182], [9.102, 7.804, 11.251], [6.917, 9.483, 10.725], [3.563, 2.767, 11.209], [0.621, 7.326, 6.198], [3.968, 5.634, 9.591], [2.803, 1.587, 13.409], [5.354, 9.528, 10.095], [7.065, 7.05, 9.803], [2.228, 7.192, 5.988], [4.566, 5.163, 16.161], [4.264, 2.882, 6.149], [7.805, 0.562, 6.203], [8.265, 0.832, 7.748], [0.405, 0.005, 11.001], [5.427, 2.32, 9.513], [9.945, 5.329, 11.561], [6.435, 10.212, 6.199], [4.238, 3.925, 7.406], [10.449, 3.811, 11.24], [4.31, 6.599, 7.286], [1.022, 6.882, 10.301], [3.308, 7.849, 6.996], [2.276, 2.157, 12.062], [1.094, 7.987, 9.074], [9.704, 0.746, 10.06], [7.058, 3.302, 5.886], [7.974, 8.303, 10.186], [4.99, 4.927, 17.781], [5.545, 3.432, 5.269], [0.199, 7.421, 7.783], [8.98, 3.436, 16.264], [7.494, 5.746, 18.401], [2.244, 5.547, 18.05], [4.302, 3.796, 22.21], [0.42, 3.799, 23.684], [5.723, 9.063, 19.598], [2.634, 7.526, 17.493], [5.718, 5.551, 21.727], [3.188, 5.546, 21.922], [2.862, 0.295, 23.732], [9.801, 2.019, 18.244], [6.966, 2.046, 23.31], [0.75, 5.641, 19.572], [8.439, 5.547, 21.922], [6.967, 9.045, 23.31], [7.06, 8.558, 18.153], [9.757, 7.3, 19.979], [8.928, 7.334, 16.008], [8.111, 7.295, 23.734], [5.671, 3.799, 23.682], [5.715, 2.049, 21.724], [3.231, 3.747, 18.355], [1.717, 9.044, 23.311], [9.685, 9.225, 18.06], [4.315, 8.906, 18.143], [1.717, 5.545, 23.312], [4.304, 7.297, 22.211], [1.4, 7.465, 16.036], [7.256, 2.254, 18.044], [1.717, 2.046, 23.31], [0.421, 0.299, 23.683], [7.025, 0.263, 19.65], [9.554, 3.796, 22.21], [9.553, 7.298, 22.21], [0.42, 7.301, 23.686], [0.466, 2.05, 21.726], [9.801, 3.871, 20.047], [9.779, 0.313, 20.107], [8.741, 7.341, 17.947], [5.896, 5.386, 19.589], [3.189, 9.045, 21.922], [10.003, 5.513, 17.966], [8.596, 3.844, 18.376], [8.112, 0.295, 23.733], [4.589, 2.114, 18.187], [8.535, 0.433, 18.318], [4.514, 3.854, 20.071], [2.862, 7.293, 23.734], [3.188, 2.048, 21.921], [3.36, 4.003, 16.159], [8.438, 9.047, 21.922], [3.333, 0.31, 18.221], [2.863, 3.796, 23.735], [4.067, 0.345, 16.299], [9.552, 0.297, 22.209], [1.84, 0.343, 19.857], [5.974, 2.071, 19.626], [4.178, 6.762, 16.144], [4.302, 0.297, 22.209], [5.67, 0.301, 23.683], [0.468, 5.551, 21.727], [8.439, 2.047, 21.92], [5.67, 7.3, 23.685], [0.64, 9.195, 19.531], [0.467, 9.05, 21.726], [1.827, 9.465, 17.759], [10.27, 1.324, 15.008], [6.967, 5.545, 23.311], [5.717, 9.05, 21.727], [5.035, 7.202, 20.066], [7.104, 3.78, 19.946], [8.113, 3.795, 23.734], [0.734, 2.046, 19.642], [8.172, 0.972, 12.284], [5.759, 2.218, 15.961], [1.769, 7.482, 19.46], [4.539, 0.262, 20.015], [2.037, 1.84, 15.524], [1.802, 3.816, 19.834], [0.071, 5.578, 15.593], [2.96, 5.566, 11.814], [5.661, 4.683, 15.094], [5.634, 8.802, 16.156], [2.068, 2.069, 17.962], [9.18, 2.949, 11.547], [6.05, 2.244, 12.077], [10.492, 9.064, 14.807], [6.966, 4.273, 13.0], [7.748, 2.23, 14.326]]}, "structure_after_r2SCAN": {"cell_angstrom": [10.5, 10.5, 29.0], "elements": "O Si Si O O Si Si O O Si O O Si O O O O O Si O O O O O O O O O Si O O Si O O O Si Si O O O Si O O O Si O O Si O O Si Si Si O Si O O O O Si O O Si Si Si O Si Si O O O O O O Hf O Hf Hf O O O O Hf Hf O Hf O O O O O O Hf Hf O O Hf Hf O O Hf O O Hf Hf O O O O Hf Hf O O Hf O O Hf O O O O O Hf O O Hf O Hf O Hf O O O O Hf O O O Hf O O O O Hf Sr Sr O O Sr O Sr Sr O Sr O O O Sr Sr O", "tags": "0111010000010110100011110101010100000000111101111010001110010101110110011122112221212211122212112211221222211112112111221212121112222212112211211111111111111111", "positions_angstrom": [[0.079, 10.281, 7.617], [9.101, 2.274, 15.172], [10.412, 6.798, 11.48], [0.796, 3.721, 9.766], [1.404, 2.57, 7.413], [6.073, 3.462, 8.788], [5.028, 10.358, 6.981], [2.867, 2.865, 5.303], [10.083, 4.404, 7.637], [9.795, 4.608, 6.025], [2.537, 8.238, 8.385], [8.586, 0.842, 15.947], [1.362, 2.436, 5.792], [5.46, 5.971, 11.704], [4.683, 0.212, 10.98], [9.0, 10.304, 5.458], [0.761, 6.947, 12.807], [5.268, 10.115, 8.56], [1.043, 3.939, 8.213], [8.203, 4.44, 5.674], [8.717, 9.054, 8.916], [6.284, 4.842, 9.437], [1.545, 1.078, 11.082], [0.835, 9.281, 9.993], [4.459, 1.349, 6.678], [10.227, 10.077, 12.408], [0.972, 0.906, 5.401], [4.767, 8.015, 10.206], [0.024, 10.211, 5.979], [1.348, 3.553, 12.153], [4.045, 9.175, 6.448], [4.925, 1.849, 11.023], [6.815, 3.069, 7.457], [0.403, 8.743, 5.458], [2.076, 5.134, 7.818], [9.358, 0.05, 8.669], [3.682, 5.298, 8.04], [0.218, 3.483, 5.265], [10.279, 6.094, 5.575], [7.656, 1.917, 5.338], [5.55, 6.414, 10.169], [9.076, 7.709, 11.156], [6.924, 9.44, 10.7], [3.542, 2.723, 10.855], [0.621, 7.326, 6.198], [4.03, 5.653, 9.573], [3.127, 1.75, 13.165], [5.353, 9.525, 10.091], [7.001, 7.08, 9.618], [2.228, 7.192, 5.988], [4.819, 5.484, 15.815], [4.264, 2.882, 6.149], [7.805, 0.562, 6.203], [8.265, 0.832, 7.748], [0.383, -0.029, 11.035], [5.61, 2.166, 9.517], [9.847, 5.269, 11.458], [6.435, 10.212, 6.199], [4.238, 3.925, 7.406], [10.471, 3.774, 11.202], [4.31, 6.599, 7.286], [1.006, 6.808, 10.202], [3.308, 7.849, 6.996], [2.353, 2.218, 11.893], [1.092, 7.981, 9.061], [9.705, 0.708, 10.065], [7.058, 3.302, 5.886], [7.958, 8.272, 10.108], [5.212, 5.252, 17.428], [5.545, 3.432, 5.269], [0.199, 7.421, 7.783], [9.181, 3.768, 15.921], [7.701, 6.056, 18.068], [2.48, 5.853, 17.709], [4.556, 4.105, 21.835], [0.674, 4.108, 23.31], [5.912, 9.369, 19.235], [2.829, 7.821, 17.112], [5.972, 5.86, 21.352], [3.442, 5.855, 21.547], [3.116, 0.604, 23.358], [10.027, 2.342, 17.891], [7.22, 2.354, 22.936], [0.97, 5.937, 19.194], [8.693, 5.855, 21.547], [7.221, 9.354, 22.936], [7.26, 8.859, 17.825], [9.982, 7.615, 19.611], [9.027, 7.716, 15.711], [8.365, 7.604, 23.359], [5.925, 4.108, 23.307], [5.969, 2.358, 21.35], [3.459, 4.068, 18.011], [1.971, 9.353, 22.937], [9.907, 9.53, 17.681], [4.508, 9.2, 17.765], [1.971, 5.854, 22.938], [4.557, 7.605, 21.836], [1.554, 7.709, 15.705], [7.48, 2.497, 17.643], [1.97, 2.354, 22.935], [0.675, 0.608, 23.309], [7.236, 0.56, 19.305], [9.808, 4.105, 21.835], [9.807, 7.607, 21.836], [0.674, 7.61, 23.312], [0.72, 2.359, 21.352], [10.042, 4.191, 19.671], [10.01, 0.62, 19.726], [8.927, 7.642, 17.655], [6.115, 5.692, 19.239], [3.443, 9.354, 21.547], [10.201, 5.822, 17.598], [8.811, 4.154, 18.017], [8.366, 0.604, 23.358], [4.799, 2.423, 17.808], [8.762, 0.756, 18.002], [4.748, 4.157, 19.697], [3.115, 7.602, 23.36], [3.442, 2.357, 21.546], [3.614, 4.327, 15.776], [8.692, 9.356, 21.547], [3.554, 0.615, 17.822], [3.117, 4.104, 23.361], [4.295, 0.634, 15.933], [9.806, 0.606, 21.834], [2.07, 0.642, 19.465], [6.189, 2.359, 19.242], [4.39, 7.068, 15.776], [4.556, 0.606, 21.834], [5.924, 0.609, 23.308], [0.722, 5.86, 21.353], [8.693, 2.356, 21.546], [5.924, 7.608, 23.311], [0.873, 9.509, 19.156], [0.721, 9.358, 21.351], [2.008, 9.796, 17.319], [10.523, 1.798, 14.6], [7.221, 5.854, 22.937], [5.971, 9.358, 21.352], [5.239, 7.503, 19.694], [7.328, 4.056, 19.542], [8.367, 4.104, 23.36], [0.975, 2.362, 19.274], [8.15, 0.986, 12.237], [5.873, 2.534, 15.574], [1.977, 7.806, 19.06], [4.754, 0.578, 19.628], [2.233, 2.301, 15.187], [2.043, 4.123, 19.483], [0.074, 5.953, 15.15], [2.994, 5.858, 11.895], [5.936, 5.005, 14.78], [5.858, 9.082, 15.794], [2.287, 2.394, 17.592], [9.212, 2.889, 11.459], [5.995, 2.306, 12.086], [10.57, 9.622, 15.118], [7.151, 4.406, 12.695], [7.886, 2.465, 14.1]]}, "run_times": ["melt and quench of 2 cells with the learned potential PET-MAD, 64 runs (160 atoms): 2,060 to 5,392 s each on 4 vCPUs (AMD EPYC, Intel Xeon).", "r²SCAN relaxation, 127 runs (160 atoms): 83 to 706 s each on 16 vCPUs (AMD EPYC, Intel Xeon).", "HSE06 single point, 4 runs (160 atoms): 406 to 810 s each on 16 vCPUs (AMD EPYC, Intel Xeon)."]}